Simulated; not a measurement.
{"formula": "ScZrTaO6", "space_group": "P4_2nm", "property": "refractive index and optical absorption", "method": {"name": "r²SCAN by independent particles, moved to HSE06's gap, without excitons, local fields, phonons or spin–orbit coupling", "program": "dft", "known_error": "In our tests on 54 crystals with direct gaps over 1.2 eV, it missed the refractive index measured below the gap by 3% on average, while Abbe numbers were about a quarter too high, and absorption near the edge was often only half the measured."}, "notes": ["The onsets share the error of HSE06's gap. In our tests on 35 oxides of early transition metals to which it gave over 4 eV, HSE06's gap was always wider than the measured one, mostly an edge of absorption, by 1.0 eV on average.", "The remaining notes are on the crystal's structure and ground state.", "In a wide-gap oxide of Ti, V, Nb, Ta, Mo or W, the gap in r²SCAN is typically 0 to 15% below the measured edge of absorption, by our tests."], "caution": "Some of these results are doubtful; see the notes after them.", "structure": {"cell": {"a": 4.799, "c": 9.518}, "sites": [["Sc", "2a", 0, 0, 0], ["Zr", "2a", 0, 0, 0.333], ["Ta", "2a", 0, 0, 0.6671], ["O", "4c", 0.1907, 0.1907, 0.5089], ["O", "4c", 0.1918, 0.1918, 0.8252], ["O", "4c", 0.205, 0.205, 0.1688]], "relaxed_in": "r²SCAN", "starting_structure": "a calculated one from the Alexandria database"}, "values": {"refractive_index_at_long_wavelengths": 2.09, "electronic_permittivity": 4.36, "refractive_index_at_589_nm": 2.14, "refractive_index_at_589_nm_by_polarisation": {"across c": 2.1, "along c": 2.21}, "birefringence_at_long_wavelengths": 0.105, "birefringence_at_589_nm": 0.109, "abbe_number": 33, "onset_of_direct_absorption_at_1_per_μm_eV": 5.54, "onset_above_band_gap_eV": 0.61, "onset_of_direct_absorption_at_10_per_μm_eV": 5.58, "direct_absorption_at_589_nm_per_μm": 0, "efficiency_of_an_ideal_solar_cell_0.5_μm_thick_by_direct_absorption_percent": 0.0}, "ground_state": {"method": "r²SCAN", "program": "dft", "energy_above_hull_meV_per_atom": 37, "magnetic_order": "none"}, "notes_on_the_results": {"notes": ["Every transition is moved up by 1.15 eV, which makes the least direct gap 5.08 eV, as in HSE06. The band gap in HSE06 is 4.93 eV, and without phonons nothing is absorbed between the two.", "The transition across r²SCAN's least direct gap, at Γ, is forbidden or nearly so: its Kane energy 2|p|²/m is under 0.01 eV. The first transition at that point whose mean Kane energy is 1 eV or more lies 0.86 eV higher.", "Direct absorption that is under 1 per μm, but can still matter in a thick piece, begins at the least direct gap of 5.08 eV.", "Up to 12 eV, the mean ε₂, smoothed, has peaks of 7.2 at 7.1 eV and 5.1 at 10.5 eV.", "Spin–orbit coupling, which is left out, narrows the least direct gap by 0.08 eV, and may move the onsets by as much."]}, "run_times": {"this_property": ["HSE06 single point with band energies (18 atoms, 32 k-points, bands at 3 k-points): 24 s on 16 vCPUs (AMD EPYC).", "r²SCAN single point with independent-particle optics, 2 runs (18 atoms, 64 k-points): 21 s (1 k-point for the optics, 60 empty bands) and 4.1 min (80 empty bands) on 4 vCPUs (AMD EPYC).", "Together these used 24 vCPU-minutes."]}}